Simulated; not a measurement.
{"material": "ZrO2 with Sr on 3.12% of the cation sites and compensating vacancies on 1.56% of the O sites, as a (111) film at -2% biaxial strain", "wanted": "its permittivity, stiffness and piezoelectric constants", "series": ["Fluorite oxides with 1 Sr on cation sites and 1 anion vacancy, in a cell of 32 formula units, as a (111) film at -2% strain: the host changes", "ZrO2 with 1 Sr on cation sites and 1 anion vacancy, in a cell of 32 formula units, as a (111) film: the strain changes", "ZrO2 with 1 X on cation sites and 1 anion vacancy, in a cell of 32 formula units, as a (111) film at -2% strain: the element X changes", "ZrO2 with n Sr on cation sites and n anion vacancies, in a cell of 32 formula units, as a (111) film at -2% strain: the number n changes"], "method": "Plane-wave PAW DFT in our DFT code, at 0 K, in a neutral periodic cell of 32 formula units, Zr31SrO63, with a smooth cutoff centred at 570 eV (510 in HSE06). Structures were searched with the learned potential PET-MAD, and relaxed on the forces of r²SCAN+rVV10. The cations are in one fixed quasi-random arrangement. Vacancies and guest anions are on the lowest sites that a search of each stress-free phase found. The search for the tetragonal phase leans against forms in which Hf and Zr lose their eighth bond, so such a form can lie lower. The film is a bulk cell with no surfaces, whose plane is held at this strain from the same composition's stress-free polar phase (positive is tensile). It can stretch and shear out of that plane. The other phases are clamped to that plane, each in the lowest of the orientations that fit it best. One that wasn't found may last in an orientation that fits less well. Values in r²SCAN, PBEsol and LDA are each relaxed again in that functional, on its own lattice. Gaps are between the last filled and the first empty level on four k-points that include Γ, after a search for lower electronic states, and HSE06's are on the r²SCAN+rVV10 structures. Optical permittivities and Born charges are by perturbation theory, on k-points that our DFT code refines. The ions' harmonic response, the stiffness and the Berry phases are by finite differences on the k-point (¼, ¼, ¼).", "definitions": "Permittivities are relative and at fixed strain, stiffnesses are at fixed field, and piezoelectric constants are the proper ones. All are those of one domain, with no part from moving walls, hopping defects or a change of phase. Axes 1, 2 and 3 are x, y and z, which lie along or near each cell's a, b and c. In the polar phase a is the long axis, and c points along the polarisation as counted from the fluorite structure. The tetragonal phase has a cell like the fluorite's, and its fourfold axis is that of its largest shift, which is usually a. d33f is along the normal of the film, with the plane across it clamped. A mean is a third of the trace. Stiffnesses are the slopes of the stress in the strained state, and C13 is that of σ3. The effective polar frequency is that at which one vibration with all the Born charges' strength would give the ions' part of the permittivity. The shifts are means along axis 3, for a field or a strain along it, and linearity is tested only there. Coordinations are Hoppe's effective ones.", "known_errors": ["Mean errors of r²SCAN+rVV10 against measurements at room temperature, with marks that were set beforehand: monoclinic and polar fluorites' static permittivity, 17% on 4 values (mark 25%); bulk yttria-stabilised zirconia's static permittivity, 21% on 4 values (mark 20%) and 44% on 1 change with doping, which misses; doped tetragonal and cubic films' static permittivity, 41% on 6 values (mark 25%), which misses; yttria-stabilised zirconia's optical permittivity, 9% on 1 value (mark 10%).", "For HfO2 and its alloys alone, the sizes were off by these amounts: static permittivity −31 to +145% (8 values).", "For ZrO2 and its alloys alone, the sizes were off by these amounts: static permittivity −11 to +27% (6 values); optical permittivity +9% (1 value).", "Laboratories differ by up to about half on these permittivities. Stiffnesses, piezoelectric constants, strained films and uncompensated vacancies weren't checked against measurements.", "Against denser k-meshes, in one or two doped cells, the semilocal permittivities, stiffnesses and e33 moved by 0.2% at most, and the shears' e by under 2%, but the one k-point splits tetragonal HfO2's two equal principal values by up to 6%.", "In 16 polar cells VASP, along our DFT code's patterns of shifts, differed on average by 2.9% in the ions' part of ε33, 3.7% in e33 and 0.6% in C33.", "In 3 doped hafnias, the standard deviation between two or three quasi-random arrangements was 0 to 2% in the monoclinic phase's mean static permittivity, 1 to 5% in the polar one's, 18 to 39% in the tetragonal one's and 7 to 43% in e33.", "In 5 doped zirconias, the standard deviation between two or three quasi-random arrangements was 0 to 1% in the monoclinic phase's mean static permittivity, 1 to 10% in the polar one's, 2 to 7% in the tetragonal one's and 3 to 32% in e33."], "doubts": ["Some of these results are doubtful; see the notes after them."], "phases": {"polar orthorhombic (Pca2₁)": {"mean_static_permittivity": {"r²SCAN+rVV10": 24.2, "r²SCAN": 24.9, "PBEsol": 25.5, "LDA": 24.1}, "static_permittivity_normal_to_the_film": {"r²SCAN+rVV10": 25.8, "r²SCAN": 26.8, "PBEsol": 27.3, "LDA": 25.4}, "static_permittivity_11_22_33": {"r²SCAN+rVV10": [20.5, 24.5, 27.6], "r²SCAN": [21.1, 25.4, 28.3], "PBEsol": [21.7, 26.4, 28.5], "LDA": [20.4, 24.6, 27.4]}, "mean_optical_permittivity": {"r²SCAN+rVV10": 5.01, "r²SCAN": 4.98, "PBEsol": 5.46, "LDA": 5.44}, "e33_C_per_m2": {"r²SCAN+rVV10": -2.3, "r²SCAN": -1.97, "PBEsol": -2.17, "LDA": -2.64}, "e31_C_per_m2": {"r²SCAN+rVV10": -1.25, "r²SCAN": -1.38, "PBEsol": -1.13, "LDA": -0.92}, "e32_C_per_m2": {"r²SCAN+rVV10": -2.27, "r²SCAN": -2.2, "PBEsol": -2.15, "LDA": -2.21}, "e15_C_per_m2": {"r²SCAN+rVV10": -0.16, "r²SCAN": -0.2, "PBEsol": -0.16, "LDA": -0.09}, "e24_C_per_m2": {"r²SCAN+rVV10": 0.67, "r²SCAN": 0.7, "PBEsol": 0.73, "LDA": 0.72}, "d33f_pm_per_V": {"r²SCAN+rVV10": -4.67, "r²SCAN": -5.05, "PBEsol": -4.75, "LDA": -4.5}, "C11_C22_C33_GPa": {"r²SCAN+rVV10": [400, 367, 349], "r²SCAN": [385, 371, 363], "PBEsol": [386, 358, 343], "LDA": [414, 371, 341]}, "C23_C13_C12_GPa": {"r²SCAN+rVV10": [119, 126, 164], "r²SCAN": [123, 122, 155], "PBEsol": [120, 127, 161], "LDA": [122, 140, 179]}, "C44_C55_C66_GPa": {"r²SCAN+rVV10": [87, 90, 121], "r²SCAN": [85, 84, 117], "PBEsol": [81, 84, 114], "LDA": [86, 92, 122]}, "gap_eV": {"r²SCAN+rVV10": 3.99, "r²SCAN": 4.02, "PBEsol": 3.53, "LDA": 3.51, "HSE06": 5.1}, "lattice_constants_A": {"r²SCAN+rVV10": [5.237, 5.03, 5.071], "r²SCAN": [5.251, 5.042, 5.089], "PBEsol": [5.222, 5.021, 5.062], "LDA": [5.18, 4.987, 5.02]}, "what_explains_them_in_r²SCAN+rVV10": {"angles_deg": [88.5, 88.6, 88.6], "volume_per_cation_site_A3": 33.37, "density_g_per_cm3": 6.102, "by_element": {"Sr": {"coordination": 6.3, "bond_A": 2.43, "bader_charge_e": 1.59, "mean_born_charge_e": 2.67, "shift_against_O_pm_per_MV_per_cm": 0.82, "shift_against_O_pm_per_percent_of_strain": -2.43}, "Zr": {"coordination": 6.7, "bond_A": 2.13, "bader_charge_e": 2.68, "mean_born_charge_e": 5.35, "shift_against_O_pm_per_MV_per_cm": 0.96, "shift_against_O_pm_per_percent_of_strain": -1.54}, "O": {"coordination": 3.4, "bond_A": 2.131, "bader_charge_e": -1.34, "mean_born_charge_e": -2.67}}, "mean_stress_in_the_plane_GPa": -7.8, "anions'_mean_polar_shift_A": 0.298, "vacancies'_and_guest_anions'_sites": [{"what": "anion vacancy", "bonded_sites": ["Sr", "Zr", "Zr"], "nearest_dopant_A": 2.1}], "effective_polar_frequency_per_cm": 312, "ions'_part_of_the_permittivity_33": {"linear": 22.7, "between fields of ±1 MV/cm": 22.7}, "with_the_ions_clamped": {"e33_C_per_m2": 0.61, "C33_GPa": 429}, "ions'_part_of_e33_C_per_m2": {"linear": -2.91, "between strains of ±0.5%": -2.92}}}, "tetragonal (P4₂/nmc)": {"orientation": "It has its fourfold axis at about 55° to the film's normal.", "mean_static_permittivity": {"r²SCAN+rVV10": 43.4, "r²SCAN": 36.9, "PBEsol": 37.5, "LDA": 42.8}, "static_permittivity_normal_to_the_film": {"r²SCAN+rVV10": 52.0, "r²SCAN": 38.6, "PBEsol": 39.2, "LDA": 56.1}, "static_permittivity's_principal_values": {"r²SCAN+rVV10": [24.6, 44.9, 60.6], "r²SCAN": [20.3, 43.9, 46.4], "PBEsol": [21.9, 43.9, 46.8], "LDA": [22.6, 37.8, 67.9]}, "mean_optical_permittivity": {"r²SCAN+rVV10": 5.01, "r²SCAN": 4.95, "PBEsol": 5.44, "LDA": 5.52}, "gap_eV": {"r²SCAN+rVV10": 4.49, "r²SCAN": 4.52, "PBEsol": 3.98, "LDA": 3.88, "HSE06": 5.63}, "lattice_constants_A": {"r²SCAN+rVV10": [5.209, 5.096, 5.093], "r²SCAN": [5.249, 5.117, 5.112], "PBEsol": [5.203, 5.092, 5.086], "LDA": [5.11, 5.035, 5.031]}, "share_of_Hf_and_Zr_with_eight_bonds_of_those_that_vacancies_allow": {"r²SCAN+rVV10": 0.81, "r²SCAN": 0.52, "PBEsol": 0.55, "LDA": 0.96}, "what_explains_them_in_r²SCAN+rVV10": {"angles_deg": [87.5, 88.7, 88.2], "volume_per_cation_site_A3": 33.74, "density_g_per_cm3": 6.033, "by_element": {"Sr": {"coordination": 7.2, "bond_A": 2.473, "bader_charge_e": 1.59, "mean_born_charge_e": 2.61, "shift_against_O_pm_per_MV_per_cm": 1.5}, "Zr": {"coordination": 6.6, "bond_A": 2.144, "bader_charge_e": 2.69, "mean_born_charge_e": 5.39, "shift_against_O_pm_per_MV_per_cm": 1.71}, "O": {"coordination": 3.3, "bond_A": 2.147, "bader_charge_e": -1.35, "mean_born_charge_e": -2.69}}, "mean_stress_in_the_plane_GPa": -2.2, "anions'_mean_tetragonal_shift_along_a_b_c_A": [0.27, 0.02, 0.0], "vacancies'_and_guest_anions'_sites": [{"what": "anion vacancy", "bonded_sites": ["Sr", "Zr", "Zr", "Zr"], "nearest_dopant_A": 2.0}], "effective_polar_frequency_per_cm": 219, "ions'_part_of_the_permittivity_33": {"linear": 41.7, "between fields of ±1 MV/cm": 42.0}}}, "monoclinic (P2₁/c)": {"not_found": "It relaxed to a structure nearer to the tetragonal phase. It ended 0.33 Å rms from the pure tetragonal phase, with 1 atom over 0.7 Å from its sites, and 40% of the way to the monoclinic phase."}}, "changes": {"from": "ZrO2 with Sr on 3.12% of the cation sites and compensating vacancies on 1.56% of the O sites, as a (111) film at 0% biaxial strain", "the polar phase's static permittivity normal to the film": {"r²SCAN+rVV10": 0.2, "r²SCAN": 0.3, "PBEsol": 0.3, "LDA": 0.2, "methods_agree_on_the_sign": "too close to tell"}, "the polar phase's e33, in C/m²": {"r²SCAN+rVV10": -0.69, "r²SCAN": -0.57, "PBEsol": -0.68, "LDA": -0.88, "methods_agree_on_the_sign": "yes"}, "the polar phase's d33 with its plane clamped, in pm/V": {"r²SCAN+rVV10": -1.81, "r²SCAN": -1.94, "PBEsol": -2.03, "LDA": -2.15, "methods_agree_on_the_sign": "yes"}, "the tetragonal phase's static permittivity normal to the film, with its fourfold axis at about 55° to the film's normal": {"r²SCAN+rVV10": 1.8, "r²SCAN": -12.8, "PBEsol": -11.3, "LDA": 13.1, "methods_agree_on_the_sign": "no"}}, "r²SCAN+rVV10_structure_of_the_polar_phase": {"cell_A": [[10.472, 0.13, 0.134], [0.12, 10.059, 0.134], [0.12, 0.13, 10.141]], "fractional_positions": {"Sr": "0.9991 0.0143 0.9995", "Zr": "0.9822 0.9912 0.5012; 0.0131 0.7585 0.7549; 0.0134 0.7578 0.2506; 0.9862 0.4849 0.9980; 0.9831 0.4964 0.5020; 0.0141 0.2574 0.7425; 0.0122 0.2651 0.2705; 0.7652 0.9869 0.7470; 0.7647 0.9872 0.2471; 0.7377 0.7612 0.0026; 0.7334 0.7601 0.5006; 0.7651 0.4878 0.7509; 0.7639 0.4900 0.2472; 0.7295 0.2558 0.9997; 0.7286 0.2570 0.4987; 0.4821 0.9899 0.0006; 0.4819 0.9898 0.5008; 0.5169 0.7577 0.7526; 0.5159 0.7585 0.2526; 0.4898 0.4964 0.9986; 0.4847 0.4937 0.4978; 0.5170 0.2573 0.7487; 0.5143 0.2566 0.2507; 0.2619 0.9848 0.7542; 0.2624 0.9848 0.2536; 0.2332 0.7559 0.0002; 0.2305 0.7591 0.5020; 0.2642 0.4917 0.7454; 0.2639 0.4910 0.2464; 0.2528 0.2631 0.9891; 0.2368 0.2581 0.4964", "O": "0.8652 0.8507 0.8714; 0.8801 0.8492 0.6231; 0.8688 0.8557 0.3776; 0.8730 0.8385 0.1306; 0.9339 0.5809 0.8166; 0.8135 0.5885 0.5695; 0.9315 0.5850 0.3177; 0.8144 0.5793 0.0633; 0.8703 0.3443 0.8753; 0.8798 0.3542 0.6229; 0.8651 0.3555 0.3784; 0.8888 0.3425 0.1255; 0.9311 0.0849 0.7756; 0.8072 0.0814 0.5507; 0.9402 0.0838 0.2984; 0.7988 0.0890 0.0698; 0.6156 0.8944 0.8760; 0.6298 0.8939 0.6248; 0.6158 0.8929 0.3747; 0.6289 0.8953 0.1257; 0.6834 0.6581 0.8185; 0.5627 0.6610 0.5661; 0.6839 0.6579 0.3191; 0.5660 0.6605 0.0697; 0.6173 0.3937 0.8719; 0.6314 0.3944 0.6235; 0.6152 0.3931 0.3724; 0.6339 0.3922 0.1242; 0.6811 0.1581 0.8163; 0.5605 0.1586 0.5681; 0.6822 0.1601 0.3166; 0.5515 0.1625 0.0642; 0.3705 0.8534 0.8778; 0.3792 0.8528 0.6277; 0.3677 0.8518 0.3784; 0.3840 0.8540 0.1263; 0.4324 0.5894 0.8159; 0.3149 0.5882 0.5662; 0.4312 0.5860 0.3126; 0.3152 0.5833 0.0654; 0.3735 0.3593 0.8691; 0.3834 0.3526 0.6204; 0.3664 0.3550 0.3705; 0.3862 0.3555 0.1207; 0.4215 0.0948 0.8237; 0.3108 0.0881 0.5730; 0.4302 0.0868 0.3187; 0.2939 0.0842 0.0692; 0.1258 0.8801 0.8694; 0.1281 0.8965 0.6249; 0.1155 0.8930 0.3771; 0.1402 0.8782 0.1335; 0.1808 0.6522 0.8214; 0.0642 0.6591 0.5721; 0.1835 0.6570 0.3242; 0.0689 0.6436 0.0760; 0.1226 0.3895 0.8731; 0.1341 0.3914 0.6232; 0.1180 0.3994 0.3747; 0.1317 0.3603 0.1220; 0.1672 0.1485 0.8393; 0.0601 0.1683 0.5503; 0.1830 0.1597 0.3151"}}, "notes_on_the_results": {"doubts": ["In r²SCAN and PBEsol the tetragonal cell has distorted with the cell's own period, and only 52 to 55% of the Hf and Zr that could have eight bonds keep them. That can halve its permittivity. The other methods are in a less distorted form."]}, "run_times": ["one phase's search with PET-MAD, and its r²SCAN+rVV10 relaxations in our DFT code, 3 runs (95 atoms): 446 to 555 s each on 4 vCPUs (AMD EPYC).", "one phase's search with PET-MAD, and its r²SCAN+rVV10 relaxations in our DFT code, 3 runs (95 atoms): 570 to 1,305 s each on 8 vCPUs (AMD EPYC, Intel Xeon).", "one phase's r²SCAN+rVV10 relaxations in our DFT code as a clamped film, with starts and steps from PET-MAD, 3 runs (95 atoms): 112 to 481 s each on 8 vCPUs (AMD EPYC, Intel Xeon).", "r²SCAN+rVV10 relaxations and responses to fields and strains, for 2 phases, in our DFT code (95 atoms): 2,510 s on 16 vCPUs (Intel Xeon).", "the phases relaxed again in r²SCAN, in our DFT code, with steps from PET-MAD (95 atoms): 185 s on 8 vCPUs (Intel Xeon).", "r²SCAN relaxations and responses to fields and strains, for 2 phases, in our DFT code (95 atoms): 2,519 s on 16 vCPUs (Intel Xeon).", "the phases relaxed again in PBEsol, in our DFT code, with steps from PET-MAD (95 atoms): 321 s on 8 vCPUs (Intel Xeon).", "PBEsol relaxations and responses to fields and strains, for 2 phases, in our DFT code (95 atoms): 1,469 s on 16 vCPUs (Intel Xeon Platinum 8488C).", "the phases relaxed again in LDA, in our DFT code, with steps from PET-MAD (95 atoms): 153 s on 8 vCPUs (Intel Xeon).", "LDA relaxations and responses to fields and strains, for 2 phases, in our DFT code (95 atoms): 1,101 s on 16 vCPUs (Intel Xeon).", "HSE06 single points in our DFT code, with a search for lower electronic states (95 atoms): 487 s on 16 vCPUs (Intel Xeon)."]}